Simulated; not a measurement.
{"formula": "Ca2P2O7", "space_group": "C2/m", "property": "band gap under pressure", "method": {"name": "r²SCAN, from cells of slightly less and more volume with the shape and atoms relaxed, at 0 K", "program": "dft", "known_error": "In our tests of r²SCAN on nine mostly stiff crystals without moments, the gap's dE/d ln V was on average 1.0 eV from the measured one and its dE/dP 7 meV per GPa, though a soft crystal's error per GPa can be many times that."}, "notes": ["The remaining notes are on the crystal's structure and ground state.", "The gap in r²SCAN is typically 20 to 30% too narrow, by our tests."], "caution": "The crystal's structure or ground state is in some doubt; see the notes after the results.", "structure": {"cell": {"a": 6.875, "b": 9.13, "c": 4.657, "beta": 100.86}, "sites": [["Ca", "4g", 0, 0.3084, 0], ["P", "4i", 0.214, 0, 0.4129], ["O", "2c", 0, 0, 0.5], ["O", "4i", 0.3599, 0, 0.7011], ["O", "8j", 0.2262, 0.1388, 0.2354]], "relaxed_in": "r²SCAN", "starting_structure": "a calculated one from the Alexandria database"}, "values": {"gap_slope_with_pressure_meV_per_GPa": 45.9, "gap_slope_with_log_volume_eV": -4.52, "least_direct_gap_slope_with_log_volume_eV": -4.72, "hydrostatic_bulk_modulus_GPa": 98.5}, "ground_state": {"method": "r²SCAN", "program": "dft", "energy_above_hull_meV_per_atom": 21, "band_gap_eV": 5.99, "magnetic_order": "none"}, "notes_on_the_results": {"notes": ["With 2% less and more volume (steps of 0.02 in ln V), and the shape and atoms relaxed, the pressure changes by +2.05 and −1.89 GPa, which is a bulk modulus of 98.5 GPa. Each 1% of volume changes a by 0.26%, b by 0.40% and c by 0.37%, and the angles too.", "The r²SCAN gap changes by +88 meV when squeezed and by −93 meV when stretched, so dE/d ln V is −4.52 eV and dE/dP is 45.9 meV per GPa.", "The least direct gap changes by +93 meV when squeezed and by −96 meV when stretched, so its dE/d ln V is −4.72 eV and its dE/dP is 47.9 meV per GPa.", "The remaining notes are on the crystal's structure and ground state.", "The crystal lies 21 meV per atom above another structure of this formula, in space group P4_1."]}, "run_times": {"this_property": ["r²SCAN relaxation in a fixed cell, 9 runs (11 atoms, 288 k-points): from 7 s (1 step) to 15 s (5 steps) on 16 vCPUs (AMD EPYC), summing to 1.7 min.", "r²SCAN single point with band energies, 3 runs (11 atoms, 75 k-points): from 11 s to 13 s (both of those: bands at 78 k-points) on 4 vCPUs (AMD EPYC), summing to 35 s.", "Together these used 29 vCPU-minutes."]}}